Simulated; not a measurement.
{"formula": "Cs6Ti2O7", "space_group": "P2_1/c", "property": "electric field gradients and quadrupole couplings", "method": {"name": "r²SCAN", "program": "dft", "known_error": "In our tests on 74 crystals, 83 quadrupole couplings of various elements lay typically 10% from the measured ones, and within 25% four times in five, though small ones can be far off."}, "notes": ["The gradients are for atoms at rest. Vzz is the tensor's principal value of largest size. A coupling is the size of eQVzz/h, for the isotope's tabulated quadrupole moment Q (Stone, IAEA, INDC(NDS)-0833, 2021). A site's number counts its element's sites in the structure's order.", "The remaining notes are on the crystal's structure and ground state.", "In a wide-gap oxide of Ti, V, Nb, Ta, Mo or W, the gap in r²SCAN is typically 0 to 15% below the measured edge of absorption, by our tests."], "caution": "Some of these results are doubtful; see the notes after them.", "structure": {"cell": {"a": 7.216, "b": 9.995, "c": 12.192, "beta": 124.39}, "sites": [["Cs", "4e", 0.1018, 0.2153, 0.2217], ["Cs", "4e", 0.2963, 0.5257, 0.0494], ["Cs", "4e", 0.4637, 0.1495, 0.0814], ["Ti", "4e", 0.176, 0.6349, 0.6271], ["O", "2a", 0, 0, 0], ["O", "4e", 0.0065, 0.7155, 0.0734], ["O", "4e", 0.2415, 0.5866, 0.7878], ["O", "4e", 0.4299, 0.6627, 0.6335]], "relaxed_in": "r²SCAN", "starting_structure": "a calculated one from the Materials Project"}, "values": {"sites": {"Cs1": {"Vzz_1e21_V_per_m2": -7.32, "asymmetry": 0.64, "isotope": "133Cs", "quadrupole_coupling_size_MHz": 0.607, "highest_NQR_line_MHz": 0.125}, "Cs2": {"Vzz_1e21_V_per_m2": -5.85, "asymmetry": 0.95, "isotope": "133Cs", "quadrupole_coupling_size_MHz": 0.485, "highest_NQR_line_MHz": 0.094}, "Cs3": {"Vzz_1e21_V_per_m2": -7.63, "asymmetry": 0.3, "isotope": "133Cs", "quadrupole_coupling_size_MHz": 0.633, "highest_NQR_line_MHz": 0.134}, "Ti": {"Vzz_1e21_V_per_m2": 2.6, "asymmetry": 0.33, "Vzz_axis": "towards a neighbouring O", "isotope": "49Ti", "quadrupole_coupling_size_MHz": 15.5, "highest_NQR_line_MHz": 3.29}, "O1": {"Vzz_1e21_V_per_m2": 1.21, "asymmetry": 0.48, "isotope": "17O", "quadrupole_coupling_size_MHz": 0.75, "highest_NQR_line_MHz": 0.216}, "O2": {"Vzz_1e21_V_per_m2": 1.84, "asymmetry": 0.15, "isotope": "17O", "quadrupole_coupling_size_MHz": 1.14, "highest_NQR_line_MHz": 0.34}, "O3": {"Vzz_1e21_V_per_m2": 1.42, "asymmetry": 0.5, "isotope": "17O", "quadrupole_coupling_size_MHz": 0.877, "highest_NQR_line_MHz": 0.252}, "O4": {"Vzz_1e21_V_per_m2": -1.5, "asymmetry": 0.74, "isotope": "17O", "quadrupole_coupling_size_MHz": 0.928, "highest_NQR_line_MHz": 0.256}}}, "ground_state": {"method": "r²SCAN", "program": "dft", "energy_above_hull_meV_per_atom": 0, "magnetic_order": "none"}, "notes_on_the_results": {"notes": ["Where the asymmetry is near 1, Vzz's sign and axis say little."]}, "run_times": {"this_property": ["r²SCAN single point with electric field gradients (30 atoms, 54 k-points): 24 s on 16 vCPUs (Intel Xeon)."]}}